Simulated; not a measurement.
{"property": "capture of carriers at a defect's level", "host": "β-Si₃N₄", "formula": "Si3N4", "space_group": "P6_3/m", "defect": "C on a site of N next to an interstitial H", "symbol": "C_N–H_i", "level": "(-1/-2)", "lies_on": "site 2 of N's 2 kinds (3 Si at a mean 1.74 Å in the crystal)", "method": "Every value is calculated by DFT, and not measured, in our plane-wave PAW DFT code. Each is under its method's name: the screened hybrid HSE06; DD-r²SCAN, which is r²SCAN with a share of 1/ε∞ = 0.248 of unscreened exact exchange; the middle-range hybrid HISS; or plain r²SCAN, whose gap is too narrow. The cell has 168 sites, on r²SCAN's lattice, with one mean-value k-point and smooth cutoffs centred on 480 eV (HSE06 and HISS) and 510 eV (DD-r²SCAN and r²SCAN). Each charge's start came from a search of many sites, shapes and spins in r²SCAN and HSE06, on an earlier build. HSE06 relaxed those starts. To find two states that a downhill path joins, one charge's structure is then given the other charge and relaxed. Each method relaxed both states at those spins, and followed each along the line through the minima, with closed shells kept unpolarised. Lower electronic states were searched for at both minima's structures, and not at the other points. The points take a looser SCF tolerance than the default, which moved a test's energy by under 0.2 meV. Where the carrier leaves its orbital on the defect, the difference of the two curves is extended as a straight line. Levels have Kumagai and Oba's correction (Phys. Rev. B 89, 195205), and count from that method's own band edges. The ions beyond the cell are added, as a second vibration that a point charge displaces, to the relaxation energies, Huang–Rhys factors, light, barriers and cross-sections. Cross-sections follow Alkauskas, Yan and Van de Walle (Phys. Rev. B 90, 075202), on each method's anharmonic curves. All take HSE06's electron–phonon coupling with the bands within 26 meV of the edge, uncorrected for the cell's charge, and a point charge's Sommerfeld factor at HSE06's harmonic mean mass. That analysis is by our own code. There is no spin–orbit coupling, dispersion term, vibrational entropy or narrowing of the gap by vibrations.", "lab_check": {"result": "This kind missed most of the marks that were set before it was compared with measurements. Only its levels passed. The figures are HSE06's, mostly for Si, Ge and GaN, and no gate oxide or silicon nitride was checked.", "levels": "Passed in HSE06 and DD-r²SCAN, and missed in the other two. 55 of 57 were found, and missed by 0.13 eV on average (10% of the gap), and by up to 0.67. DD-r²SCAN's missed by 0.13, HISS's by 0.18 and r²SCAN's by 0.28. Differences within a host missed by 0.14 eV, which is 90% of their mean size, though those over 0.2 eV had the right sign in 93% of pairs. The only three in oxides (Ga₂O₃ and ZnO) were all about 0.4 eV too shallow (34 to 71% of their depth). HSE06's gaps of GaN and AlN are 8% too narrow, and the other hybrids' 5 to 16% too wide. Oxides' gaps may be further off.", "relaxation_energies": "Missed. 20 were too large by 0.17 eV on average (53% of the measured mean), as an offset and not a factor, and the other hybrids' were larger still. In GaN about 0.07 eV of that comes from how the measured ones are defined. Changes within a host were good to 28%, and those over 0.1 eV had the right sign in 96% of pairs. Ten phonon energies were 37% too low, largely as they leave out the ions beyond the cell.", "light": "Missed. All 16 energies were too low, by 0.45 eV on average (17%; DD-r²SCAN's missed by 12% and HISS's by 11%) and by up to 1.3 in ZnO, though changes over 0.2 eV within a host all had the right sign. Ten widths in GaN were within 11% on average, but their order was unreliable.", "cross_sections": "Missed badly. 30 of 44 got a value. The 16 that release under three times their relaxation energy were off by a median factor of 10, and by up to 10⁵. The other 14 were off by a median factor of about 6,000, and by up to 10¹⁰ or more, nearly all too low, as were all 7 at attractive centres.", "barriers": "Missed. The cross-sections' own had a value for only 11, which missed by 0.02 eV on average, or as much as their size. Of the 16 classical barriers on the curves, 8 were under 0.1 eV, and the rest were 0.12 to 2.3 eV. So a high barrier or a small cross-section here doesn't show that the real capture is slow."}, "known_error": "A random sample, of 69 levels of 25 defects, was repeated in HSE06 in a cell about twice as large, at one k-point. In gaps over 2 eV the levels moved by 0.3% of the gap on average, the relaxation energies by 1.5% of their mean and the barriers by 5% of theirs. In narrower gaps those were 1.3%, 7% and 27%, the last mostly in a few cases. Cross-sections typically moved under twofold, but at worst by over 10⁵ (in Ge). By the later, fuller set of those repeats, about one in nine distances between the minima, and one in seven Huang–Rhys factors, moved by 10% or more. Searching 26 crossings in all coordinates changed their barriers by about 20% of their mean, and lowered 5 by over 0.1 eV. In a small cell, VASP's HSE06 repeated 172 sums of the two relaxation energies to 0.3% of their mean in the wider gaps, and to 0.5% in the narrower. In one more it ended in another electronic state, and was 55% higher. A barrier that rests on an extended curve is rough. Searching 61 defects again, with three times the random moves, found a lower state at 7 of their 183 stable charges (4%).", "definitions": "Q is the mass-weighted distance along the straight line from the higher charge's minimum (x = 0) to the lower's (x = 1). A charge's relaxation energy is its energy at the other's structure above its own minimum. Its phonon energy is from the cell's curvature along Q about that minimum, and its Huang–Rhys factor counts the phonons in its relaxation. A barrier on the curves is the least classical energy at which the two states meet, with the carrier at its band's edge. Tunnelling or a crossing off the line can make a real activation energy far lower, and a repulsive centre's field adds to it. Marcus's is (released − λ)²/4λ, for the mean relaxation energy λ, where the two are within twofold. A capture is inverted if it releases more than the final charge's relaxation energy. Light's energies are vertical ones, between the level and that band's edge. They're given where they lie in the gap and both charges keep the carrier on the defect, and don't show that it glows. A width is at half height, for a Gaussian. It takes one vibration along the line for all those in the cell, and so is narrower than they would give wherever soft and stiff ones both take part. A cross-section is for direct capture by many phonons alone, into one final structure, and is the coefficient over √(3kT/m), with the density-of-states mass. It leaves out capture through excited or hydrogen-like states, other vibrations, Auger capture and light, so a real one can be far larger. The carrier is taken to be in its band, though many oxides trap holes by themselves. A host's atom between the sites, with an empty site beside it, has sometimes just swung aside by about 1 Å, with its bonds whole. A small v is a vacancy.", "notes_with_values_in_HSE06_unless_they_name_another_method": ["Some of these results are doubtful; see the notes after them."], "band_gap_eV": {"HSE06": 5.77, "DD-r²SCAN": 6.95, "HISS": 6.62, "r²SCAN": 4.99}, "level_above_valence_band_eV": {"HSE06": 3.27, "DD-r²SCAN": 3.84, "HISS": 3.78, "r²SCAN": 2.68}, "distance_between_the_minima_u½Å": {"HSE06": 1.56, "DD-r²SCAN": 1.53, "HISS": 1.53, "r²SCAN": 1.58}, "longest_move_of_an_atom_Å": {"HSE06": 0.99, "DD-r²SCAN": 1.02, "HISS": 1.03, "r²SCAN": 1.0}, "part_of_each_relaxation_energy_from_ions_beyond_the_cell_eV": 0.21, "states": [{"charge": -1, "net_spin_μB": 1, "structure_in_HSE06": "One H lies between the sites, with 1 C at 1.17 Å, 6 Si at 2.14 to 2.47 Å and 4 N at 2.28 to 2.36 Å. One C lies on a 3-fold site of N, with 1 H at 1.17 Å and 3 Si at 1.80 to 1.81 Å. Those two atoms are 1.17 Å apart.", "relaxation_energy_eV": {"HSE06": 1.53, "DD-r²SCAN": 1.5, "HISS": 1.52, "r²SCAN": 1.46}, "phonon_energy_meV": {"HSE06": 191, "DD-r²SCAN": 216, "HISS": 224, "r²SCAN": 191}, "Huang_Rhys_factor": {"HSE06": 8.5, "DD-r²SCAN": 7.6, "HISS": 7.5, "r²SCAN": 8.1}}, {"charge": -2, "net_spin_μB": 0, "structure_in_HSE06": "One H lies between the sites, with 2 Si at 1.59 Å. One C lies on a 3-fold site of N, with 3 Si at 1.74 to 1.75 Å. Those two atoms are 2.28 Å apart.", "relaxation_energy_eV": {"HSE06": 3.16, "DD-r²SCAN": 3.43, "HISS": 3.5, "r²SCAN": 3.09}, "phonon_energy_meV": {"HSE06": 152, "DD-r²SCAN": 162, "HISS": 164, "r²SCAN": 153}, "Huang_Rhys_factor": {"HSE06": 21.0, "DD-r²SCAN": 22.0, "HISS": 22.0, "r²SCAN": 20.0}}], "electron_capture": {"reaction": "C_N–H_i(-1) + e⁻ → C_N–H_i(-2)", "centre": "repulsive", "energy_released_eV": {"HSE06": 2.49, "DD-r²SCAN": 3.11, "HISS": 2.84, "r²SCAN": 2.31}, "barrier_on_the_curves_eV": {"DD-r²SCAN": 0.04}, "absorbed_light_that_frees_the_carrier_eV": {"HSE06": 4.02, "DD-r²SCAN": 4.62, "HISS": 4.36, "r²SCAN": 3.77}, "direct_multiphonon_cross_section_at_300_K_cm²": {"HSE06": 2.2e-18, "DD-r²SCAN": 1.3e-17, "HISS": 2.5e-18, "r²SCAN": 7.8e-19}, "its_range_among_the_hybrids_in_decades": 0.8, "in_HSE06": {"coupling_eV_per_u½Å": 0.053, "coupling_taken_at": "C_N–H_i(-2)", "Sommerfeld_factor_at_300_K": 0.0019, "coefficient_at_300_K_cm³_per_s": 3.1e-11, "cross_section_cm²": {"150 K": 3.3e-19, "450 K": 5.6e-18}, "its_activation_energy_near_300_K_eV": 0.06}}, "hole_capture": {"reaction": "C_N–H_i(-2) + h⁺ → C_N–H_i(-1)", "centre": "attractive", "energy_released_eV": {"HSE06": 3.27, "DD-r²SCAN": 3.84, "HISS": 3.78, "r²SCAN": 2.68}, "barrier_on_the_curves_eV": {"HSE06": "not found, as the level stops moving", "DD-r²SCAN": "not found, as the level stops moving", "HISS": "not found, as the level stops moving", "r²SCAN": "not found, as the level stops moving"}, "emitted_light_eV": {"HSE06": 1.75, "DD-r²SCAN": 2.33, "HISS": 2.26, "r²SCAN": 1.22}, "its_width_at_0_K_eV": {"HSE06": 0.56, "DD-r²SCAN": 0.53, "HISS": 0.53, "r²SCAN": 0.54}, "no_cross_section": "The curves give none."}, "agreement_between_methods": {"the_level_lies": {"in the gap's upper half": "HSE06, DD-r²SCAN, HISS and r²SCAN"}, "the_electron's_capture_is": {"not inverted": "HSE06, DD-r²SCAN, HISS and r²SCAN"}, "the_hole's_capture_is": {"inverted": "HSE06, DD-r²SCAN, HISS and r²SCAN"}, "range_of_λ_among_the_hybrids_as_percent_of_its_mean": 7}, "atoms_in_HSE06": {"orbital_that_takes_the_carrier": "By Löwdin's projections at x = 0.44 and one k-point, which can make like atoms differ, it has 26% on C1 (mostly p), 20% on H1 (mostly s), 8% on Si5 (mostly p) and 8% on Si6 (mostly p), and 2% on the half of the atoms that is furthest from the defect.", "bonds_and_near_distances_that_change_most_Å_from_-1_to_-2": ["H1–C1 1.170 → 2.284", "Si6–H1 2.363 → 1.589", "Si5–H1 2.361 → 1.588", "Si3–C1 1.805 → 1.735", "Si2–C1 1.804 → 1.751", "Si1–C1 1.803 → 1.750"], "columns": "atom | place at x = 0, in Å from the defect's middle | move to x = 1, in Å | moments at x = 0 and 1, in μB | Bader charges likewise", "nearest_atoms": ["H1 | 0.38 0.45 0.00 | 0.90 0.41 0.00 | 0.07 0.00 | 0.01 -0.79", "C1 | -0.38 -0.45 0.00 | -0.11 -0.15 0.00 | 0.08 0.00 | -2.42 -2.88", "Si1 | 0.39 -1.07 -1.50 | -0.02 0.03 0.05 | 0.03 0.00 | 3.13 3.12", "Si2 | 0.39 -1.07 1.50 | -0.02 0.03 -0.04 | 0.03 0.00 | 3.13 3.12", "Si3 | -2.07 0.17 0.00 | 0.02 -0.04 0.00 | 0.03 0.00 | 3.13 3.13", "Si4 | -0.25 2.54 0.00 | -0.03 -0.04 0.00 | 0.03 0.00 | 3.18 3.18", "Si5 | 2.10 1.34 -1.34 | -0.02 -0.02 0.06 | 0.15 0.00 | 3.03 3.17", "Si6 | 2.10 1.34 1.34 | -0.02 -0.02 -0.06 | 0.15 0.00 | 3.04 3.17"]}, "curves_in_HSE06": {"columns": "x | Q in u½Å | the cell's energy in eV above its own minimum, of C_N–H_i(-1) | of C_N–H_i(-2). Brackets mark a point that the curve leaves out, as one charge's electrons are changing their state there or before it, and a dash one that wasn't obtained.", "points": ["-0.34 | -0.54 | 2.668 | (6.140)", "-0.28 | -0.43 | 1.449 | (4.882)", "-0.20 | -0.31 | 0.613 | (3.973)", "-0.17 | -0.27 | 0.400 | (3.719)", "0.00 | 0.00 | 0.000 | 2.953", "0.11 | 0.17 | 0.072 | 2.646", "0.22 | 0.35 | 0.206 | 2.305", "0.33 | 0.52 | 0.343 | 1.903", "0.44 | 0.69 | 0.473 | 1.463", "0.56 | 0.87 | 0.604 | 1.023", "0.67 | 1.04 | 0.746 | 0.623", "0.78 | 1.21 | 0.907 | 0.298", "0.89 | 1.38 | 1.093 | 0.079", "1.00 | 1.56 | 1.319 | 0.000", "1.15 | 1.79 | 1.750 | 0.163", "1.28 | 2.00 | 2.362 | 0.614", "1.42 | 2.22 | 3.285 | 1.401", "1.57 | 2.45 | (4.594) | 2.580"]}, "host_crystal": {"primitive_cell_Å": ["0.0000 0.0000 -2.9061", "3.8027 -6.5865 0.0000", "-7.6055 0.0000 0.0000"], "supercell_matrix": [[0, 2, 1], [0, 1, -1], [-4, -1, 0]], "nearest_image_Å": 13.2, "means_over_directions_in_r²SCAN": {"optical_permittivity": 4.02, "static_permittivity": 7.75, "mean_longitudinal_optical_phonon_meV": 130}, "masses_of_one_band_and_valley_in_HSE06": {"electron": {"density_of_states": 0.71, "harmonic_mean": 0.47}, "hole": {"density_of_states": 1.0, "harmonic_mean": 0.96}}}, "notes_on_the_results": {"notes_with_values_in_HSE06_unless_they_name_another_method": ["This C_N–H_i(-1) lies 0.09 eV above the lowest that was found at that charge, and so is metastable. The level between the two charges' lowest states is at 3.36 eV from the valence band's edge.", "C_N–H_i(-1) is never the lowest charge (a negative U), by at least 1.23 eV: 0 and -2 are equal at 4.59 eV from the valence band's edge.", "In the search for starts this pair at -2 lay above its separated parts at every Fermi level, so there it isn't bound, and would last only while they can't move.", "In HSE06, DD-r²SCAN, HISS and r²SCAN the level stops moving along the line before it reaches the valence band. An excited state, which an extended curve may follow, or other motions could still take it there, so this doesn't show that holes are captured slowly.", "In HSE06, DD-r²SCAN, HISS and r²SCAN an atom moves by over 0.6 Å, so one straight vibration describes the change only roughly."]}, "run_times": ["HSE06 relaxation and search for lower electronic states in our DFT code, 4 runs (169 atoms): 17 to 31 s each on one H100.", "HSE06 in our DFT code: both charges' relaxations, the points of both curves, and the searches for lower electronic states (169 atoms): 200 s on one H100.", "HSE06 relaxation of the perfect supercell, and band edges in the primitive cell, in our DFT code (168 atoms): 27 s on one H200.", "HSE06 electron–phonon couplings with the band edges in our DFT code (169 atoms): 108 s on one H100.", "DD-r²SCAN in our DFT code: both charges' relaxations, the points of both curves, and the searches for lower electronic states (169 atoms): 196 s on one H100.", "DD-r²SCAN relaxation of the perfect supercell, and band edges in the primitive cell, in our DFT code (168 atoms): 17 s on one H200.", "HISS in our DFT code: both charges' relaxations, the points of both curves, and the searches for lower electronic states (169 atoms): 221 s on one H100.", "HISS relaxation of the perfect supercell, and band edges in the primitive cell, in our DFT code (168 atoms): 37 s on one H200.", "r²SCAN in our DFT code: both charges' relaxations, the points of both curves, and the searches for lower electronic states (169 atoms): 650 s on 32 vCPUs (AMD EPYC 9755).", "r²SCAN relaxation of the perfect supercell, and band edges in the primitive cell, in our DFT code (168 atoms): 12 s on 32 vCPUs (AMD EPYC)."]}